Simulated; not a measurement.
{"formula": "ZnSeO3", "space_group": "C2/m", "property": "orbital make-up of the electronic states", "method": {"name": "r²SCAN+rVV10, with Löwdin's projections of the states", "program": "our DFT code", "known_error": "In our tests on 61 crystals, our DFT code and VASP agreed within 0.05 eV on a centre and 1 point on a share nine times in ten, but another choice of orbitals often changes a share by 10 to 60% of itself, and typically moves a centre by 0.1 eV, or by 0.3 for an early metal's d and 0.7 for a metal's p."}, "notes": ["Our DFT code projects the states on free atoms' orbitals, made orthogonal by Löwdin's method, and our own script averages over energy, so counts and shares are approximate.", "A shell's centre is the mean energy of the middle 80% of its filled states, over all its element's atoms, and its marks are the means around their 10% and 90% points. Its count includes its share of the bonds, so a formally empty shell has one too.", "What a shell has below the lowest energy that is counted, as in the 2s bands of N, O and F, is left out, so its count can be short.", "In our tests against measurement (in arXiv:1505.05245 and arXiv:2007.11150), r²SCAN put the d states of Zn and Cd 1.6 to 3.2 eV too high.", "Energies are from the valence-band top, and states are counted down to −12 eV, or −17 for Zn 3d. A shell may have gaps between its marks, so its centre is a mean and needn't be a level. Weight in a distant band can pull a mark far out, and the centre too.", "The shares of the highest filled and the lowest empty state are means over any states that are degenerate with them. Those within 0.3 eV can differ, since a flatter band nearby can outweigh that state.", "The rest of the states lies in shells that aren't named, such as most elements' outer s, or in no orbital, as between the atoms. Most metals' empty p shells aren't projected on, so their neighbours' counts and shares take in part of that weight.", "These states are calculated without spin–orbit coupling, which would split Se 4p.", "The remaining notes are on the crystal's structure and ground state.", "The gap in r²SCAN+rVV10 is typically 20 to 30% too narrow, by our tests."], "caution": "The crystal's structure or ground state is in some doubt; see the notes after the results.", "structure": {"cell": {"a": 4.991, "b": 8.565, "c": 6.724, "beta": 109.39}, "sites": [["Zn", "4g", 0, 0.1675, 0], ["Se", "4i", 0.3646, 0, 0.7006], ["O", "4i", 0.1041, 0, 0.8149], ["O", "8j", 0.0725, 0.3422, 0.8106]], "relaxed_in": "r²SCAN+rVV10", "starting_structure": "a calculated one from the Alexandria database"}, "values": {"filled_shells": {"Zn 3d": {"electrons_per_atom": 9.9, "centre_eV": -4.8, "lower_mark_eV": -6.0, "upper_mark_eV": -2.7}, "Se 4p": {"electrons_per_atom": 2.1, "centre_eV": -5.33, "lower_mark_eV": -7.4, "upper_mark_eV": -1.8}, "O 2p": {"electrons_per_atom": 5.0, "centre_eV": -3.41, "lower_mark_eV": -7.3, "upper_mark_eV": -1.1}}, "shares_within_0.3_eV_of_the_valence_band_top_percent": {"O 2p": 70, "Se 4p": 10, "Zn 3d": 9, "the rest": 10}, "shares_within_0.3_eV_of_the_conduction_band_bottom_percent": {"Se 4p": 50, "O 2p": 17, "Zn 3d": 1, "the rest": 32}, "shares_of_the_highest_filled_state_percent": {"O 2p": 69, "Se 4p": 11, "Zn 3d": 10, "the rest": 11}, "shares_of_the_lowest_empty_state_percent": {"Se 4p": 51, "O 2p": 15, "Zn 3d": 1, "the rest": 34}}, "ground_state": {"method": "r²SCAN+rVV10", "program": "our DFT code", "energy_above_hull_meV_per_atom": 52, "magnetic_order": "none"}, "notes_on_the_results": {"notes": ["The remaining notes are on the crystal's structure and ground state.", "The crystal lies 52 meV per atom above another structure of this formula, a measured one (COD 9017370) in space group Pbca."]}, "run_times": {"this_property": ["Our DFT code, r²SCAN+rVV10 single point with density of states (10 atoms, 144 k-points, 1,764-point k-mesh for the density of states): 20 s on 16 vCPUs (AMD EPYC)."]}}